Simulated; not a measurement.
{"material": "amorphous SiO₂/largely crystalline HfO₂ with an oxide layer of 50% Sm and 50% Sr", "family": "dipole layers between amorphous silica and largely crystalline hafnia", "design": {"dopant": "Sm", "codopant": "Sr", "share": 50}, "added_cations_1e14_per_cm2": {"Sm": 3.63, "Sr": 3.63}, "method": "Learned potentials made this structure. NEP89 quenched the two films, and PET-MAD relaxed them, and then, with every mass set to 25 u, melted the middle of the stack at 5000 K, held it at 3200 K for 4.5 ps, cooled it to 1400 K in 9 ps and then to 100 K, and relaxed it. r²SCAN in our DFT code at 500 eV (PAW, Γ point, dipole correction) then relaxed it for up to 12 steps, towards 0.12 eV/Å. Atoms tagged 0 stayed where the potentials put them, and those tagged 2 moved as one body. The undoped stacks' and crystalline oxides' values were calculated beforehand in our DFT code, with the same PAW files. A threshold shift is the vacuum step of a blank, which is the same stack with a layer of HfO₂, less this stack's. The learned potential is poor for open 4f shells, so it melted Y in place of Sm, and only the DFT relaxation tells the two apart. There Sm is trivalent, with its 4f electrons held in the core, so their levels are left out of the gap.", "check_against_measurements": "This method missed its check: for six elements, differences between mean shifts were 0.32 V off, where 0.25 was allowed and predicting no change gives 0.44. That supports a large change's direction, and not its size. The other quantities are unchecked. No measured shift was compared for Sm. Measured with Sr alone, in other stacks: the most negative of five caps of unknown dose (Kirsch et al., Applied Physics Letters, 2008), whose shifts were 0.25 to 0.6 V in size (Sivasubramani et al., VLSI Symposium 2007).", "limits": "There is no silicon channel, gate metal or fixed charge, and the layer was put at the interface by hand. The potentials have no explicit long-range electrostatics. PET-MAD's energies favour large dipoles more than r²SCAN's do, so it probably exaggerates differences between layers. The slab's free faces can set its gap. The melt's height is fixed by an assumed volume for each oxide, which the added thickness mostly repeats.", "note": "This is one small glass. Its step scatters from glass to glass by 0.6 to 1.2 V, depending on the layer, so only the mean of many is a prediction. A state's shares are as our DFT code divides it among the atoms, and another division would give other shares.", "caution": "Some of these results are doubtful; see the notes after them.", "zero_of_the_shifts": "The blank only adds HfO₂ to HfO₂, which should shift nothing, yet its vacuum step lies 0.26 ± 0.05 V from that of the stack with no layer, for an unknown cause. So the zero of these shifts is unsure by about that much, and those from the blank were mostly more negative than the measured ones.", "threshold_shift_of_all_cells_V": {"mean": -0.923, "standard_error": 0.067, "cells": 128, "mean_from_the_stack_with_no_layer": -0.659}, "r2SCAN": {"vacuum_step_hafnia_less_silica_eV": -0.783, "slab_gap_eV": 4.286, "highest_filled_state_shares": {"O": 0.95, "Si": 0.0, "Hf": 0.04, "Sr": 0.01, "Sm": 0.0}, "lowest_empty_state_shares": {"O": 0.55, "Si": 0.05, "Hf": 0.27, "Sr": 0.05, "Sm": 0.09}, "threshold_shift_V": 0.035, "largest_force_left_eV_per_angstrom": 0.115, "dopants": {"Sm": {"effective_coordination_number": 5.4, "oxygen_bond_angstrom": 2.33, "share_of_its_oxygens_on_Si": 0.5, "share_of_its_oxygens_on_Hf": 0.5}, "Sr": {"effective_coordination_number": 5.31, "oxygen_bond_angstrom": 2.552, "share_of_its_oxygens_on_Si": 0.16, "share_of_its_oxygens_on_Hf": 0.84}}, "Si_O_Si_bridges": 42, "oxygens_on_one_Si": 12, "O_O_bonds": 0}, "structure_from_the_learned_potentials": {"cell_angstrom": [10.5, 10.5, 29.0], "elements": "O Si Si O Si Si O O O O O O O O Si Si O Si O O Si O Si O O O O O O O O O Si Si Si Si O Si O O O O O O O O O Si Si Si O O Si O Si Si Si O O Si O Si O O O O O O O O Si O O O O Hf O Hf Hf O O Hf O O Hf O O O O O O O O O Hf O O O O Hf Hf O Hf Hf Hf O O Hf O Hf O O Hf Hf Hf O Hf O Hf Hf O Hf O O O O O O O O O O O O Hf O O Hf O O Hf Hf O O O O O Sr Sm O O Sm O O O O Sm Sr Sr Sr O Sm", "tags": "001111010100100111101010100001111000001110011111100001000101111000001001212112212111211222221112121212211222212222211212111111122121111222211212111111111111111111", "positions_angstrom": [[3.792, 8.636, 7.523], [7.759, 6.128, 5.79], [9.713, 1.185, 9.32], [4.817, 9.809, 11.99], [10.38, 8.798, 8.718], [0.733, 10.023, 11.062], [2.529, 9.743, 5.594], [4.108, 5.45, 9.787], [0.84, 8.974, 7.397], [9.597, 7.375, 8.84], [9.82, 1.981, 7.926], [0.315, 0.647, 5.906], [0.9, 8.835, 9.973], [5.934, 2.507, 5.5], [5.158, 8.145, 8.264], [6.098, 0.288, 11.637], [5.005, 1.377, 16.926], [3.204, 1.118, 9.014], [5.77, 1.725, 12.235], [5.305, 6.587, 7.882], [10.473, 0.653, 15.354], [7.894, 6.068, 7.401], [4.535, 6.808, 10.759], [7.062, 10.428, 5.454], [6.4, 2.999, 9.622], [6.581, 5.103, 5.342], [7.075, 1.338, 7.652], [5.059, 8.904, 5.217], [7.426, 7.683, 5.381], [5.266, 8.008, 9.872], [3.31, 7.754, 11.328], [6.342, 0.376, 10.029], [7.87, 3.567, 10.294], [0.003, 4.905, 5.929], [1.467, 10.311, 6.679], [2.9, 5.617, 5.723], [6.392, 8.9, 7.522], [5.436, 4.038, 5.807], [0.429, 7.403, 16.127], [4.795, 4.159, 15.646], [8.739, 2.16, 10.218], [0.161, 3.307, 5.776], [8.515, 2.015, 5.603], [7.416, 4.198, 11.688], [2.051, 9.916, 12.024], [0.535, 0.954, 10.284], [3.241, 2.331, 10.077], [8.793, 9.538, 12.972], [6.087, 1.52, 8.889], [7.073, 1.446, 6.033], [10.377, 5.223, 7.528], [4.625, 1.343, 8.231], [3.629, 8.592, 5.887], [8.67, 4.788, 9.504], [6.535, 8.962, 5.883], [9.963, 1.967, 6.306], [4.356, 5.309, 8.147], [2.972, 2.522, 15.768], [9.2, 5.596, 5.208], [3.407, 3.825, 14.762], [3.342, 10.168, 9.812], [3.424, 9.417, 11.245], [9.376, 10.109, 8.881], [1.372, 5.433, 5.255], [4.016, 4.548, 5.136], [2.956, 5.472, 7.348], [5.168, 4.098, 7.422], [2.117, 0.875, 7.752], [9.842, 9.688, 11.776], [3.246, 7.139, 5.315], [9.157, 5.873, 8.381], [7.384, 10.198, 12.474], [4.18, 7.477, 23.864], [5.911, 4.295, 17.893], [0.683, 10.291, 23.819], [4.105, 8.024, 18.645], [4.014, 9.415, 20.148], [0.682, 3.671, 22.329], [4.183, 8.923, 22.342], [0.348, 5.79, 18.818], [5.934, 5.086, 21.848], [2.236, 4.943, 19.615], [5.866, 8.98, 17.919], [7.988, 6.041, 19.485], [4.181, 3.67, 22.331], [8.134, 1.023, 18.749], [2.642, 6.866, 19.315], [5.934, 10.336, 21.858], [0.681, 5.037, 23.804], [7.68, 10.29, 23.818], [7.684, 5.038, 23.804], [2.432, 5.085, 21.848], [7.629, 3.662, 20.244], [7.312, 6.984, 16.825], [2.206, 0.149, 19.715], [7.679, 2.233, 23.86], [7.306, 2.875, 16.042], [7.679, 7.478, 23.863], [9.627, 0.101, 16.648], [5.931, 6.333, 23.434], [6.691, 5.023, 15.979], [4.18, 2.231, 23.862], [0.682, 8.924, 22.344], [8.708, 2.044, 17.089], [3.18, 0.448, 16.511], [2.433, 2.556, 22.047], [9.432, 7.81, 22.052], [7.682, 8.924, 22.343], [9.431, 10.337, 21.862], [6.109, 4.941, 19.766], [5.931, 7.81, 22.051], [2.431, 10.337, 21.86], [9.431, 6.331, 23.434], [9.43, 1.089, 23.443], [2.431, 6.332, 23.434], [7.097, 9.532, 15.365], [9.447, 4.588, 19.652], [0.682, 2.233, 23.859], [7.37, 7.792, 18.781], [5.931, 1.085, 23.441], [7.663, 9.166, 20.24], [9.429, 10.252, 19.645], [4.208, 4.036, 20.026], [0.453, 0.995, 19.349], [3.223, 1.502, 18.606], [2.549, 4.274, 17.801], [5.559, 6.84, 19.404], [9.431, 2.558, 22.049], [4.186, 10.289, 23.816], [9.216, 8.609, 18.254], [4.183, 5.036, 23.804], [4.233, 9.707, 15.373], [0.715, 3.757, 20.28], [0.708, 9.084, 20.164], [4.194, 3.175, 17.505], [9.432, 5.085, 21.847], [5.93, 2.557, 22.048], [7.68, 3.672, 22.33], [2.432, 7.811, 22.052], [8.163, 5.13, 14.717], [5.69, 8.267, 15.889], [2.432, 1.088, 23.442], [3.991, 7.395, 16.746], [0.682, 7.477, 23.863], [2.362, 5.042, 14.804], [8.605, 8.006, 13.449], [5.382, 6.078, 11.872], [2.501, 7.487, 14.822], [0.824, 7.794, 18.263], [5.908, 6.58, 14.703], [1.494, 0.149, 15.363], [7.338, 6.109, 13.012], [3.83, 3.387, 13.291], [2.504, 9.511, 17.945], [10.183, 2.235, 15.525], [9.363, 3.699, 17.878], [8.987, 8.497, 15.862], [6.06, 1.209, 14.713], [5.853, 0.554, 19.466], [0.442, 4.638, 16.193], [9.584, 10.334, 14.187], [4.694, 3.449, 11.381]]}, "structure_after_r2SCAN": {"cell_angstrom": [10.5, 10.5, 29.0], "elements": "O Si Si O Si Si O O O O O O O O Si Si O Si O O Si O Si O O O O O O O O O Si Si Si Si O Si O O O O O O O O O Si Si Si O O Si O Si Si Si O O Si O Si O O O O O O O O Si O O O O Hf O Hf Hf O O Hf O O Hf O O O O O O O O O Hf O O O O Hf Hf O Hf Hf Hf O O Hf O Hf O O Hf Hf Hf O Hf O Hf Hf O Hf O O O O O O O O O O O O Hf O O Hf O O Hf Hf O O O O O Sr Sm O O Sm O O O O Sm Sr Sr Sr O Sm", "tags": "001111010100100111101010100001111000001110011111100001000101111000001001212112212111211222221112121212211222212222211212111111122121111222211212111111111111111111", "positions_angstrom": [[3.792, 8.636, 7.523], [7.759, 6.128, 5.79], [9.643, 1.197, 9.324], [4.71, 9.806, 11.978], [10.355, 8.815, 8.71], [0.635, 10.027, 11.122], [2.529, 9.743, 5.594], [4.022, 5.467, 9.752], [0.84, 8.974, 7.397], [9.594, 7.382, 8.822], [9.82, 1.981, 7.926], [0.315, 0.647, 5.906], [0.818, 8.866, 10.007], [5.934, 2.507, 5.5], [5.158, 8.145, 8.264], [5.979, 0.302, 11.622], [4.342, 1.4, 17.086], [3.196, 1.122, 8.994], [5.63, 1.711, 12.279], [5.305, 6.587, 7.882], [9.829, 0.691, 15.484], [7.894, 6.068, 7.401], [4.407, 6.814, 10.727], [7.062, 10.428, 5.454], [6.353, 3.041, 9.597], [6.581, 5.103, 5.342], [7.075, 1.338, 7.652], [5.059, 8.904, 5.217], [7.426, 7.683, 5.381], [5.244, 7.976, 9.879], [3.181, 7.781, 11.217], [6.25, 0.422, 10.026], [7.802, 3.603, 10.288], [0.003, 4.905, 5.929], [1.467, 10.311, 6.679], [2.9, 5.617, 5.723], [6.392, 8.9, 7.522], [5.436, 4.038, 5.807], [-0.211, 7.315, 16.153], [4.1, 4.227, 15.775], [8.661, 2.187, 10.188], [0.161, 3.307, 5.776], [8.515, 2.015, 5.603], [7.326, 4.224, 11.679], [1.993, 9.963, 12.022], [0.402, 0.953, 10.358], [3.151, 2.338, 10.04], [8.596, 9.516, 12.962], [6.073, 1.561, 8.883], [7.073, 1.446, 6.033], [10.377, 5.223, 7.528], [4.625, 1.343, 8.231], [3.629, 8.592, 5.887], [8.638, 4.808, 9.505], [6.535, 8.962, 5.883], [9.963, 1.967, 6.306], [4.356, 5.309, 8.147], [2.382, 2.477, 15.8], [9.2, 5.596, 5.208], [2.825, 3.765, 14.798], [3.298, 10.176, 9.786], [3.326, 9.434, 11.217], [9.335, 10.117, 8.864], [1.372, 5.433, 5.255], [4.016, 4.548, 5.136], [2.956, 5.472, 7.348], [5.168, 4.098, 7.422], [2.117, 0.875, 7.752], [9.842, 9.603, 11.955], [3.246, 7.139, 5.315], [9.157, 5.873, 8.381], [7.284, 10.137, 12.286], [3.383, 7.494, 23.952], [5.217, 4.324, 17.979], [-0.115, 10.308, 23.907], [3.374, 8.02, 18.735], [3.252, 9.401, 20.249], [-0.115, 3.689, 22.417], [3.385, 8.94, 22.43], [-0.389, 5.74, 18.907], [5.137, 5.104, 21.936], [1.466, 4.893, 19.684], [5.131, 8.986, 17.982], [7.241, 6.055, 19.596], [3.384, 3.688, 22.419], [7.401, 1.037, 18.789], [1.955, 6.804, 19.403], [5.136, 10.353, 21.946], [-0.116, 5.054, 23.892], [6.882, 10.308, 23.907], [6.887, 5.055, 23.892], [1.635, 5.102, 21.936], [6.843, 3.663, 20.331], [6.582, 6.994, 16.952], [1.456, 0.149, 19.808], [6.882, 2.25, 23.948], [6.58, 2.863, 16.048], [6.882, 7.495, 23.951], [8.904, 0.112, 16.703], [5.133, 6.35, 23.522], [6.039, 5.029, 16.099], [3.382, 2.248, 23.95], [-0.115, 8.942, 22.432], [7.97, 2.061, 17.135], [2.525, 0.436, 16.65], [1.635, 2.574, 22.135], [8.635, 7.827, 22.141], [6.884, 8.941, 22.431], [8.633, 10.354, 21.951], [5.346, 4.966, 19.862], [5.133, 7.827, 22.139], [1.634, 10.355, 21.948], [8.634, 6.349, 23.522], [8.633, 1.107, 23.531], [1.634, 6.35, 23.522], [6.354, 9.474, 15.298], [8.667, 4.576, 19.732], [-0.116, 2.25, 23.947], [6.63, 7.804, 18.89], [5.134, 1.103, 23.529], [6.886, 9.203, 20.325], [8.672, 10.273, 19.733], [3.45, 4.032, 20.083], [-0.29, 0.985, 19.387], [2.478, 1.49, 18.686], [1.797, 4.234, 17.861], [4.83, 6.869, 19.512], [8.633, 2.575, 22.137], [3.388, 10.306, 23.904], [8.456, 8.64, 18.343], [3.385, 5.054, 23.893], [3.547, 9.699, 15.486], [-0.079, 3.736, 20.37], [-0.065, 9.112, 20.266], [3.496, 3.197, 17.596], [8.635, 5.102, 21.935], [5.132, 2.575, 22.136], [6.883, 3.689, 22.418], [1.635, 7.828, 22.14], [7.682, 5.184, 15.004], [4.996, 8.228, 15.976], [1.634, 1.105, 23.53], [3.298, 7.346, 16.825], [-0.116, 7.494, 23.951], [1.698, 4.91, 14.722], [8.322, 8.006, 13.468], [5.106, 6.022, 11.905], [1.838, 7.351, 14.914], [0.112, 7.782, 18.338], [5.344, 6.533, 14.773], [0.838, 0.187, 15.55], [7.057, 6.091, 13.128], [3.48, 3.279, 13.406], [1.818, 9.492, 18.051], [9.514, 2.264, 15.644], [8.55, 3.735, 17.932], [8.302, 8.472, 15.905], [5.27, 1.168, 14.769], [5.133, 0.557, 19.552], [-0.26, 4.622, 16.235], [9.064, 10.392, 14.248], [4.493, 3.485, 11.47]]}, "notes_on_the_results": {"known_limit": "Where our DFT code holds a lanthanide's 4f shell in the core, it uses pslibrary's PAW files with an added f projector. That projector was set by agreement with VASP, so a repeat in VASP isn't wholly independent. "}, "run_times": ["melt and quench of 2 cells with the learned potential PET-MAD, 64 runs (162 atoms): 2,085 to 5,682 s each on 4 vCPUs (AMD EPYC, Intel Xeon).", "r²SCAN relaxation in our DFT code, 128 runs (162 atoms): 158 to 825 s each on 16 vCPUs (AMD EPYC, Intel Xeon).", "HSE06 single point in our DFT code, 4 runs (162 atoms): 717 to 1,024 s each on 16 vCPUs (Intel Xeon)."]}